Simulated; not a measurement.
{"formula": "Mg4MnTe4Se", "space_group": "I-4", "property": "phonon spectrum", "method": {"name": "harmonic phonons by finite displacements in r²SCAN+rVV10", "program": "The DFT code for the forces and phonopy 4.13 for the dynamical matrices, with our own scripts for the force constants, their interpolation and the sums", "known_error": "In our tests of r²SCAN on magnetic insulators, mostly with a U, the highest optical frequency at Γ, without any longitudinal shift, was typically 1% from the measured one and at worst 35% (17 crystals), and the entropy, which lacks the spins' part, up to 22% too low (4). Those tests had phonopy's usual interpolation, and not this one, which hasn't been tested against measurement. It's least sure for the softest sound waves, which it can make too stiff or too soft, and so for the displacements, above all in layers, chains or molecules."}, "notes": ["The force constants are from frozen waves at 4 distinct wavevectors, on a superlattice that is at least 12 Å across.", "The LO–TO splitting is from Born charges and ε∞ found by perturbation theory with PBEsol+U, on the crystal as relaxed in PBEsol+U, with a U of 3.9 eV on Mn, so the longitudinal modes and the highest frequency are less sure than the rest.", "The optical frequencies at Γ are without the shift of the longitudinal modes.", "The sums over the modes are given whether or not the crystal survives to each temperature, and leave out anharmonicity, thermal expansion and the spins' part.", "An instability between the calculated wavevectors could be missed, as could a weak one to a uniform strain.", "The Debye temperature is that of a Debye spectrum with the same mean frequency, and can lie far from the usual one, which rests on the sound waves.", "Wavevectors q are in the reciprocal axes of the conventional cell. After ≡ comes the shortest equivalent one.", "The values leave out spin–orbit coupling.", "The remaining notes are on the crystal's structure and ground state.", "Without a U, the gap in r²SCAN+rVV10 of a compound with moments on an open d shell can be several times too narrow.", "With spin–orbit coupling a gap in r²SCAN+rVV10 is usually too narrow, so it needn't be nearer the real one than the gap without.", "r²SCAN+rVV10 can choose the wrong magnetic order, or give one to a crystal that really has none."], "caution": "The crystal's structure or ground state is in some doubt; see the notes after the results.", "values": {"has_imaginary_modes": false, "highest_frequency_cm-1": 302, "optical_frequencies_at_gamma_cm-1": [62, 62, 62, 63, 75, 78, 78, 78, 118, 125, 128, 128, 188, 190, 190, 230, 239, 239, 240, 243, 251, 251, 255, 263, 265, 265, 286], "highest_longitudinal_frequency_at_gamma_cm-1": 295, "frequencies_at_zone_boundary_cm-1": {"q = (1/2, 1/2, 0)": [36, 39, 46, 48, 57, 57, 58, 64, 78, 82, 84, 91, 125, 127, 136, 188, 190, 193, 231, 235, 237, 241, 244, 253, 258, 263, 263, 268, 296, 297], "q = (1/2, 0, 1/2)": [39, 40, 43, 47, 53, 56, 59, 60, 77, 79, 99, 108, 119, 127, 133, 189, 191, 192, 235, 237, 239, 239, 247, 249, 255, 264, 266, 271, 281, 293], "q = (0, 0, 1) ≡ (1, 0, 0)": [48, 50, 50, 53, 54, 56, 56, 64, 64, 65, 101, 106, 113, 113, 135, 188, 192, 192, 231, 236, 236, 237, 246, 246, 258, 275, 276, 276, 279, 302]}, "dispersion_cm-1": {"(ζ, 0, 0)": {"ζ = 0": [0, 0, 0, 62, 62, 62, 63, 75, 78, 78, 78, 118, 125, 128, 128, 188, 190, 194, 230, 239, 240, 243, 249, 251, 251, 255, 263, 265, 286, 295], "ζ = 1/2*": [30, 34, 47, 55, 55, 59, 61, 69, 69, 76, 77, 111, 121, 129, 130, 188, 191, 192, 230, 236, 238, 239, 246, 251, 258, 261, 265, 275, 289, 296], "ζ = 1": [48, 50, 50, 53, 54, 56, 56, 64, 64, 65, 101, 106, 113, 113, 135, 188, 192, 192, 231, 236, 236, 237, 246, 246, 258, 275, 276, 276, 279, 302]}, "(ζ, ζ, 0)": {"ζ = 0": [0, 0, 0, 62, 62, 62, 63, 75, 78, 78, 78, 118, 125, 128, 128, 188, 190, 194, 230, 239, 240, 243, 249, 251, 251, 255, 263, 265, 286, 295], "ζ = 1/4*": [19, 26, 43, 52, 55, 59, 62, 68, 74, 77, 84, 110, 124, 128, 133, 188, 190, 194, 230, 237, 238, 241, 247, 252, 256, 260, 264, 265, 291, 296], "ζ = 1/2": [36, 39, 46, 48, 57, 57, 58, 64, 78, 82, 84, 91, 125, 127, 136, 188, 190, 193, 231, 235, 237, 241, 244, 253, 258, 263, 263, 268, 296, 297]}, "(0, 0, ζ)": {"ζ = 0": [0, 0, 0, 62, 62, 62, 63, 75, 78, 78, 78, 118, 125, 128, 128, 190, 190, 191, 230, 239, 239, 243, 245, 251, 251, 260, 265, 265, 286, 293], "ζ = 1/2*": [45, 45, 46, 49, 49, 52, 64, 67, 68, 68, 91, 115, 126, 128, 128, 190, 191, 191, 236, 236, 238, 239, 248, 252, 252, 265, 267, 267, 282, 293], "ζ = 1": [48, 50, 50, 53, 54, 56, 56, 64, 64, 65, 101, 106, 113, 113, 135, 188, 192, 192, 231, 236, 236, 237, 246, 246, 258, 275, 276, 276, 279, 302]}}, "density_of_states": {"bin_width_cm-1": 20, "percent_of_modes": [0, 4, 17, 12, 3, 5, 9, 0, 0, 10, 0, 12, 12, 10, 6, 0]}, "mean_frequency_cm-1": 159, "mean_frequency_by_element_cm-1": {"Mg": 231, "Mn": 156, "Te": 96, "Se": 131}, "debye_temperature_of_the_mean_frequency_K": 306, "widest_gap_cm-1": 52, "branch_groups": [{"branches": 15, "range_cm-1": [0, 136], "kinetic_energy_percent": {"Te": 68, "Se": 16, "Mg": 11}}, {"branches": 3, "range_cm-1": [188, 194], "kinetic_energy_percent": {"Mn": 70, "Te": 28}}, {"branches": 12, "range_cm-1": [230, 302], "kinetic_energy_percent": {"Mg": 86}}], "zero_point_energy_meV_per_atom": 29.6, "vibrational_free_energy_meV_per_atom": {"50 K": 28, "100 K": 23, "200 K": 0, "298 K": -34, "600 K": -181, "1000 K": -435}, "vibrational_entropy_J_per_K_mol_atoms": {"50 K": 6.5, "100 K": 15.2, "200 K": 28.5, "298 K": 37.6, "600 K": 54.5, "1000 K": 67.1}, "isochoric_heat_capacity_J_per_K_mol_atoms": {"50 K": 9.2, "100 K": 16.1, "200 K": 21.8, "298 K": 23.4, "600 K": 24.5, "1000 K": 24.8}, "isochoric_specific_heat_at_298_K_J_per_g_K": 0.316, "mean_on_site_force_constant_N_per_m": {"Mg": 83, "Mn": 92, "Te": 97, "Se": 105}, "rms_displacement_along_one_axis_at_298_K_Å": {"Mg": 0.138, "Mn": 0.138, "Te": 0.128, "Se": 0.123}, "rms_displacement_along_one_axis_at_0_K_Å": {"Mg": 0.063, "Mn": 0.053, "Te": 0.044, "Se": 0.048}, "rms_displacement_by_axis_at_298_K_Å": {"Mg": {"c": 0.138, "perpendicular to c": 0.138}, "Mn": {"c": 0.14, "perpendicular to c": 0.137}, "Te": {"c": 0.128, "perpendicular to c": 0.128}, "Se": {"c": 0.124, "perpendicular to c": 0.122}}}, "structure": {"cell": {"a": 9.968, "c": 6.315}, "sites": [["Mg", "8g", 0.0946, 0.3089, 0.4828], ["Mn", "2a", 0, 0, 0], ["Te", "8g", 0.0989, 0.7985, 0.7536], ["Se", "2c", 0, 0.5, 0.25]], "relaxed_in": "r²SCAN+rVV10", "starting_structure": "a calculated one, made by putting other elements into a structure from the Materials Project or the Crystallography Open Database and relaxing it with the learned potential PET-OMat"}, "ground_state": {"method": "r²SCAN+rVV10", "program": "dft", "energy_above_hull_meV_per_atom": 21, "magnetic_order": "antiferromagnetic"}, "notes_on_the_results": {"notes": ["For the interpolation, each force constant, apart from the dipoles' part, which is summed by Ewald's method, is shared among its pair's periodic images, with weights that fall as the seventh power of their distance, and the shares are then adjusted to meet Born and Huang's conditions of rotational invariance and zero stress. That leaves the modes at the superlattice's own wavevectors as they were calculated.", "The zone's boundary is listed only where a wave doubles the cell. The softest mode there has 78% of its kinetic energy on Te and 13% on Mn, and moves the atoms mostly perpendicular to c.", "The forces are those of its calculated antiferromagnetic order at 0 K.", "The dispersion's lines are in the reciprocal axes of the conventional cell, and run from Γ up to the wave that doubles the primitive cell. A point with * is interpolated, which is least sure for the lowest branches, and can make a real mode imaginary, or an imaginary one real. At ζ = 0 the longitudinal modes have their shift for that direction.", "The remaining notes are on the crystal's structure and ground state.", "The ground state's band edges weren't searched for again with spin–orbit coupling, so its gap with that may be too wide."]}, "run_times": {"this_property": ["r²SCAN+rVV10 single point, 71 runs (spin-polarised): from 20 s (20 atoms, 32 k-points) to 2.2 min (40 atoms, 16 k-points) on 16 vCPUs, summing to 71 min.", "PBEsol+U single point (20 atoms, 16 k-points, spin-polarised): 14 s on 4 vCPUs (AMD EPYC 9R45).", "PBEsol+U single point (20 atoms, 72 k-points, spin-polarised): 14 s on 16 vCPUs (AMD EPYC).", "PBEsol+U relaxation (20 atoms, 16 k-points, spin-polarised, 4 steps): 13 s on 16 vCPUs (AMD EPYC).", "PBEsol+U single point with band energies, 2 runs (20 atoms, 72 k-points, spin-polarised): 16 s (bands at 3 k-points) and 34 s (bands at 38 k-points) on 16 vCPUs (AMD EPYC).", "PBEsol+U DFPT permittivity and Born charges with their ground state (20 atoms, 24 k-points, further k-points of its own for the field's response, spin-polarised): 69 s on 16 vCPUs (AMD EPYC).", "phonopy, phonon spectrum and thermal properties from given force constants (10 atoms): 3 s on 4 vCPUs (AMD EPYC).", "phonopy, phonon spectrum and thermal properties from given force constants (10 atoms): 18 s on 1 vCPU (Intel Xeon).", "phonopy, phonon density of states from given force constants (10 atoms): 7 s on 1 vCPU (Intel Xeon).", "phonopy, phonon dispersion from given force constants (10 atoms): 1 s on 1 vCPU (Intel Xeon).", "Together these used 20 vCPU-hours."]}}